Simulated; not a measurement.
{"material": "amorphous Zr₀.₇Nb₀.₃O₁.₃₁N₀.₅₆ on GaN", "family": "amorphous insulators on GaN and silicon carbide", "design": {"channel": "GaN", "host": "Zr", "guest": "Nb", "share": 0.3, "nitrogen": 0.3}, "what": "one cell of amorphous Zr₀.₇Nb₀.₃O₁.₃₁N₀.₅₆", "formula": "Nb11Zr26N21O48", "method": "Quenched from the melt with the learned potential PET-MAD, which also gave the vibrations, and relaxed with its cell in r²SCAN (our DFT code). The gap with vibrations is from one snapshot, so its difference from the gap at rest is noisy. A gap is at Γ. It passes over one filled level for every 20 anions, and up to as many empty ones that are spread over fewer than ten atoms. The optical permittivity is from r²SCAN in VASP.", "check_against_measurements": {"summary": "Barriers for holes were compared with 18 photoemission values from three groups, mostly of simple oxides on GaN. A change of insulator within one group's values was 0.63 eV off, against 1.03 eV for predicting no change, but among the metal oxides alone it was hardly better than predicting no change. Barriers for electrons failed the same check (1.6 eV off, no better than no change), and oxynitrides, the interface's own dipole and the other properties are unchecked.", "properties": {"barrier for holes": {"bar": "missed, with an error in a change of 0.63 eV, where 0.5 was allowed and predicting no change gives 1.03", "least_change_taken_as_resolved": "0.65 eV"}}, "failed": {"barrier for electrons": "an error in a change of 1.63 eV, against a bar of 0.50 and 1.60 for predicting no change"}}, "known_limit": "Against 12 measured cases on GaN and SiC, ten of this method's conduction edges were within about 0.8 eV, as often high as low. MgO's was about 3 eV too low, and that of an oxide of Al and Ti 1.5 eV too high. So a change in the barrier for electrons between insulators was no better than predicting none.", "caveats": ["By our own rule, a cell is partly crystallised if its cations' strongest Bragg peak is over half a perfect crystal's. Glassy ones have 0.15 to 0.4 of it, and some lie between.", "The hybrid's gaps of these glasses can miss those of real films by about 2 eV either way. Silica's is 9.9 eV against a measured 8.9 (Afanas'ev and Stesmans, 2000), and MgO's barriers on GaN are 2.3 eV for holes and 0.1 for electrons, against a measured 1.2 and 2.8 (Supardan and colleagues, 2019)."], "quench_ps": 13.8, "partly_crystallised": false, "density_g_cm3": 5.511, "optical_permittivity_zz": 6.054, "gap_ev": {"r2scan": 2.648, "hse06": 3.46, "dielectric_dependent_pbe0": 3.559, "dielectric_dependent_pbe0_with_vibrations": 3.547}, "cations": {"Nb": {"anions_around": 5.727, "median_bond_angstrom": 2.042}, "Zr": {"anions_around": 6.846, "median_bond_angstrom": 2.166}}, "largest_force_left_ev_angstrom": 0.079, "structure_from_learned_potential": {"lattice_angstrom": [[11.011, 0.0, 0.0], [0.0, 11.011, 0.0], [0.0, 0.0, 11.011]], "sites_fractional": [["O", 0.6714, 0.5249, 0.2193], ["O", 0.8572, 0.0641, 0.6534], ["O", 0.2253, 0.1745, 0.3], ["O", 0.0205, 0.1442, 0.173], ["N", 0.6183, 0.7493, 0.6376], ["N", 0.3618, 0.1782, 0.477], ["Zr", 0.9848, 0.9884, 0.498], ["Zr", 0.2466, 0.9979, 0.686], ["Zr", 0.4182, 0.2415, 0.3019], ["O", 0.7516, 0.0274, 0.8795], ["Zr", 0.2045, 0.1447, 0.106], ["O", 0.1317, 0.8674, 0.7323], ["N", 0.5386, 0.0079, 0.7274], ["Zr", 0.7167, 0.0185, 0.3415], ["Zr", 0.5118, 0.7995, 0.4871], ["O", 0.1756, 0.6452, 0.6941], ["Nb", 0.6278, 0.3663, 0.7612], ["O", 0.6975, 0.5166, 0.8638], ["N", 0.1444, 0.0768, 0.5426], ["O", 0.3378, 0.4425, 0.8753], ["Nb", 0.4638, 0.8609, 0.9121], ["Nb", 0.2738, 0.0181, 0.4097], ["Zr", 0.998, 0.9627, 0.1916], ["O", 0.6718, 0.1784, 0.4787], ["N", 0.9579, 0.8093, 0.5432], ["N", 0.7904, 0.3164, 0.7335], ["Zr", 0.0013, 0.7288, 0.3698], ["O", 0.5791, 0.8424, 0.3054], ["O", 0.3839, 0.6529, 0.5352], ["N", 0.0492, 0.7416, 0.1709], ["Nb", 0.7268, 0.542, 0.0458], ["O", 0.5366, 0.5329, 0.0371], ["O", 0.2099, 0.3971, 0.6379], ["N", 0.1661, 0.9535, 0.0835], ["Zr", 0.9555, 0.3176, 0.108], ["N", 0.9183, 0.9138, 0.0286], ["Nb", 0.7503, 0.8771, 0.0128], ["N", 0.9052, 0.5159, 0.9973], ["O", 0.8952, 0.5922, 0.3265], ["Nb", 0.5787, 0.655, 0.7696], ["N", 0.9165, 0.5769, 0.7228], ["O", 0.1109, 0.2748, 0.0066], ["O", 0.5758, 0.6394, 0.4], ["Zr", 0.6831, 0.164, 0.0521], ["Zr", 0.0718, 0.901, 0.922], ["Nb", 0.001, 0.7349, 0.6916], ["Nb", 0.0517, 0.6121, 0.059], ["N", 0.4394, 0.818, 0.0801], ["O", 0.8766, 0.1047, 0.4175], ["N", 0.3684, 0.9389, 0.5424], ["Zr", 0.6981, 0.9221, 0.7151], ["O", 0.9021, 0.8311, 0.7912], ["Zr", 0.5187, 0.0966, 0.5481], ["Zr", 0.2187, 0.5626, 0.5317], ["O", 0.5492, 0.361, 0.3759], ["O", 0.5251, 0.0445, 0.9881], ["O", 0.5543, 0.2782, 0.1515], ["O", 0.8595, 0.2015, 0.9871], ["N", 0.5256, 0.0739, 0.3322], ["O", 0.2901, 0.1743, 0.7361], ["O", 0.07, 0.0668, 0.8429], ["O", 0.905, 0.3554, 0.2795], ["Zr", 0.9068, 0.1379, 0.8228], ["Nb", 0.9192, 0.4511, 0.8222], ["O", 0.8768, 0.8914, 0.3218], ["O", 0.2374, 0.6168, 0.057], ["O", 0.3299, 0.3626, 0.1694], ["O", 0.0121, 0.2928, 0.7819], ["Zr", 0.5583, 0.6792, 0.2117], ["O", 0.9914, 0.305, 0.5246], ["Nb", 0.4832, 0.9777, 0.1869], ["Zr", 0.1949, 0.3124, 0.8379], ["N", 0.6367, 0.809, 0.8729], ["O", 0.3257, 0.2245, 0.9595], ["O", 0.183, 0.6646, 0.3548], ["O", 0.3818, 0.1139, 0.1535], ["O", 0.7488, 0.1717, 0.2284], ["O", 0.1183, 0.4183, 0.3826], ["Zr", 0.8244, 0.2341, 0.5557], ["O", 0.1059, 0.9281, 0.3561], ["N", 0.3303, 0.4352, 0.4235], ["Zr", 0.2513, 0.607, 0.858], ["N", 0.7252, 0.7097, 0.0824], ["Zr", 0.246, 0.5012, 0.2586], ["O", 0.7609, 0.3604, 0.0937], ["O", 0.5319, 0.2413, 0.6871], ["O", 0.5706, 0.2808, 0.9152], ["O", 0.7808, 0.4014, 0.4646], ["O", 0.3322, 0.9693, 0.8588], ["Zr", 0.7074, 0.349, 0.28], ["Zr", 0.4509, 0.1369, 0.8383], ["Zr", 0.4431, 0.3791, 0.0269], ["Zr", 0.2565, 0.7848, 0.1801], ["O", 0.0943, 0.714, 0.9113], ["Nb", 0.9451, 0.4554, 0.4229], ["N", 0.6807, 0.9757, 0.1388], ["O", 0.3837, 0.6332, 0.2381], ["O", 0.0848, 0.4682, 0.1562], ["N", 0.5589, 0.4957, 0.6696], ["O", 0.1041, 0.481, 0.871], ["O", 0.0289, 0.5882, 0.5133], ["Zr", 0.1949, 0.2805, 0.4994], ["O", 0.6476, 0.9454, 0.5146], ["Zr", 0.4981, 0.5019, 0.487], ["N", 0.4179, 0.7094, 0.8257], ["N", 0.3409, 0.9051, 0.2878]]}, "structure_after_r2scan": {"lattice_angstrom": [[11.172, -0.099, -0.104], [-0.099, 10.699, -0.13], [-0.104, -0.13, 11.237]], "sites_fractional": [["O", 0.6829, 0.5386, 0.2088], ["O", 0.8918, 0.0727, 0.653], ["O", 0.2095, 0.2073, 0.3072], ["O", 0.0127, 0.1381, 0.1773], ["N", 0.5937, 0.7428, 0.6274], ["N", 0.3721, 0.1642, 0.4626], ["Zr", 0.9759, 0.006, 0.478], ["Zr", 0.221, 0.9967, 0.6871], ["Zr", 0.4255, 0.2584, 0.3047], ["O", 0.7526, 0.0173, 0.8573], ["Zr", 0.1993, 0.1561, 0.1294], ["O", 0.0992, 0.8642, 0.7369], ["N", 0.5225, 0.9996, 0.7495], ["Zr", 0.7268, 0.0146, 0.307], ["Zr", 0.4961, 0.8075, 0.4698], ["O", 0.1838, 0.6459, 0.6924], ["Nb", 0.6226, 0.3468, 0.7452], ["O", 0.6757, 0.5198, 0.8585], ["N", 0.1454, 0.08, 0.5387], ["O", 0.3313, 0.4273, 0.885], ["Nb", 0.4639, 0.8465, 0.916], ["Nb", 0.2754, 0.0094, 0.4239], ["Zr", 0.9853, 0.9507, 0.1632], ["O", 0.6493, 0.2279, 0.5927], ["N", 0.956, 0.8295, 0.5289], ["N", 0.7957, 0.3181, 0.7536], ["Zr", 0.0088, 0.7407, 0.366], ["O", 0.6023, 0.853, 0.2778], ["O", 0.3817, 0.6568, 0.5245], ["N", 0.0385, 0.7458, 0.1671], ["Nb", 0.7284, 0.545, 0.0281], ["O", 0.5338, 0.5411, 0.0449], ["O", 0.2233, 0.4028, 0.6212], ["N", 0.1749, 0.9553, 0.1041], ["Zr", 0.9487, 0.3115, 0.113], ["N", 0.9487, 0.9177, 0.975], ["Nb", 0.777, 0.8791, 0.9787], ["N", 0.9069, 0.5149, 0.9845], ["O", 0.8918, 0.6013, 0.3397], ["Nb", 0.5679, 0.6462, 0.761], ["N", 0.9264, 0.5621, 0.7086], ["O", 0.1037, 0.2727, 0.0179], ["O", 0.5707, 0.6502, 0.3893], ["Zr", 0.6876, 0.1703, 0.0512], ["Zr", 0.1291, 0.9035, 0.93], ["Nb", 0.9824, 0.7376, 0.6713], ["Nb", 0.0494, 0.6098, 0.0593], ["N", 0.44, 0.8132, 0.0824], ["O", 0.8264, 0.1087, 0.4378], ["N", 0.3485, 0.9331, 0.5577], ["Zr", 0.6792, 0.905, 0.7043], ["O", 0.8503, 0.8078, 0.7431], ["Zr", 0.5035, 0.1046, 0.586], ["Zr", 0.2197, 0.5648, 0.5312], ["O", 0.568, 0.3636, 0.3818], ["O", 0.531, 0.0416, 0.0132], ["O", 0.5573, 0.2917, 0.1539], ["O", 0.861, 0.1963, 0.9811], ["N", 0.5592, 0.0919, 0.3034], ["O", 0.284, 0.1625, 0.7451], ["O", 0.104, 0.073, 0.851], ["O", 0.9064, 0.3679, 0.2824], ["Zr", 0.9235, 0.107, 0.8336], ["Nb", 0.9278, 0.4415, 0.817], ["O", 0.8906, 0.9062, 0.3168], ["O", 0.2307, 0.6132, 0.0827], ["O", 0.3305, 0.3609, 0.1642], ["O", 0.0142, 0.2736, 0.7803], ["Zr", 0.5538, 0.6763, 0.2006], ["O", 0.9977, 0.3003, 0.5171], ["Nb", 0.4785, 0.9797, 0.1942], ["Zr", 0.1869, 0.2868, 0.8564], ["N", 0.6283, 0.8001, 0.865], ["O", 0.318, 0.2057, 0.9775], ["O", 0.1864, 0.673, 0.343], ["O", 0.369, 0.1106, 0.1818], ["O", 0.7621, 0.1858, 0.2208], ["O", 0.1212, 0.4385, 0.3928], ["Zr", 0.8332, 0.2432, 0.5816], ["O", 0.1123, 0.9293, 0.3481], ["N", 0.3407, 0.4256, 0.4089], ["Zr", 0.2444, 0.5945, 0.8489], ["N", 0.747, 0.7138, 0.058], ["Zr", 0.2428, 0.4975, 0.2549], ["O", 0.7651, 0.3644, 0.0894], ["O", 0.4796, 0.2423, 0.7189], ["O", 0.572, 0.2766, 0.9182], ["O", 0.7906, 0.4015, 0.4704], ["O", 0.3168, 0.944, 0.8676], ["Zr", 0.7126, 0.3658, 0.2745], ["Zr", 0.4397, 0.1267, 0.8584], ["Zr", 0.4458, 0.3805, 0.0265], ["Zr", 0.2544, 0.7814, 0.197], ["O", 0.1145, 0.7107, 0.9207], ["Nb", 0.9453, 0.4628, 0.428], ["N", 0.7551, 0.9793, 0.1147], ["O", 0.3861, 0.6292, 0.242], ["O", 0.0746, 0.4672, 0.1603], ["N", 0.5576, 0.4817, 0.6599], ["O", 0.1069, 0.4667, 0.8687], ["O", 0.0369, 0.6122, 0.5135], ["Zr", 0.1932, 0.2801, 0.486], ["O", 0.6136, 0.9597, 0.5244], ["Zr", 0.4985, 0.5082, 0.4811], ["N", 0.415, 0.6926, 0.8306], ["N", 0.3669, 0.8918, 0.3141]]}, "run_times": ["r²SCAN and HSE06 on the channel's crystal in our DFT code (4 atoms): 11 s on 16 vCPUs (Intel Xeon).", "melt, quench and vibrations of the glass with PET-MAD, 6 runs (106 atoms): 2,060 to 2,138 s each on 4 vCPUs (AMD EPYC).", "r²SCAN relaxation of the glass in our DFT code, 6 runs (106 atoms): 208 to 1,317 s each on 16 vCPUs (AMD EPYC, Intel Xeon).", "levels of the glass in our DFT code, once with HSE06 and twice with dielectric-dependent PBE0, 6 runs (106 atoms): 224 to 548 s each on 16 vCPUs (AMD EPYC, Intel Xeon).", "melt and quench of the insulator on the channel with PET-MAD, 10 runs (282 atoms): 804 to 4,902 s each on 16 vCPUs (AMD EPYC, Intel Xeon).", "r²SCAN relaxation of the stack in our DFT code, 10 runs (372 atoms): 302 to 937 s each on 16 vCPUs (AMD EPYC, Intel Xeon)."]}